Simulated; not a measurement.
{"formula": "Sr2LaRhO6", "space_group": "P2_1/c", "property": "magnetic ground state among collinear orders", "method": {"name": "r²SCAN", "program": "dft", "known_error": "On oxides and halides that come out as metals without a U in our tests, it told rightly whether a magnet has a net moment or is an antiferromagnet in 25 of 44, and gave moments to 32 of 38 that have no magnetic order. Its competing phases and elements may have used one too. Put on one zero, their energies agreed within 0.13 meV per atom in nine of ten, but about one magnetic run in fifty ended in another state."}, "notes": ["The moments are spins alone, and a site's is that within a sphere whose radius is about 0.4 of its atom's shortest bond. That holds only a third to three quarters of a 4d or 5d ion's spin.", "A label such as O1 counts that element's sites, in the structure's order.", "Without a U, r²SCAN can turn an insulating oxide or halide with moments into a metal.", "r²SCAN can give a metal moments that are too large, or that the real one lacks, and can choose the wrong order."], "caution": "Some of these results are doubtful; see the notes after them.", "values": {"magnetic_order": "ferromagnetic", "kind_of_order_is_decided_in_this_method": true, "net_moment_μB_per_formula_unit": 2.0, "magnetisation_T": 0.16, "site_moments_μB": {"Rh": 0.97, "O1": 0.13, "O2": 0.12, "O3": 0.11}, "spin_polarisation_at_fermi_level_percent": -100, "whole_band_gap_of_the_insulating_spin_eV": 2.78, "list_of_orders": [{"order": "parallel spins", "energy_meV_per_magnetic_atom": 0}, {"order": "spins opposed in 1/6 of the Rh–Rh pairs at 5.87 Å, half at 5.95 Å and none at 5.98 Å", "energy_meV_per_magnetic_atom": 14.0}, {"order": "spins opposed in 1/3 of the Rh–Rh pairs at 5.87 Å, half at 5.95 Å and none at 5.98 Å", "energy_meV_per_magnetic_atom": 20}, {"order": "spins opposed in 1/3 of the Rh–Rh pairs at 5.87 Å, all at 5.95 Å and none at 5.98 Å", "energy_meV_per_magnetic_atom": 26}, {"order": "spins opposed in all of the Rh–Rh pairs at 5.87 Å, none at 5.95 Å and none at 5.98 Å", "energy_meV_per_magnetic_atom": 30}]}, "structure": {"cell": {"a": 5.871, "b": 5.978, "c": 10.086, "beta": 124.35}, "sites": [["Sr", "4e", 0.2674, 0.0465, 0.7521], ["La", "2a", 0, 0, 0], ["Rh", "2d", 0.5, 0, 0.5], ["O", "4e", 0.1845, 0.0287, 0.2765], ["O", "4e", 0.2812, 0.6898, 0.0471], ["O", "4e", 0.3694, 0.2314, 0.0531]], "relaxed_in": "r²SCAN", "starting_structure": "a calculated one from the Alexandria database"}, "ground_state": {"method": "r²SCAN", "program": "dft", "energy_above_hull_meV_per_atom": 47}, "notes_on_the_results": {"notes": ["By their coarse meshes of k-points, the list's energies can be several meV off.", "The polarisation is averaged over about 0.1 eV, and is negative since it favours the minority spin.", "This is the lowest state found from ten collinear starts. The list's distances and energies, per Rh, are from rougher runs with fewer k-points, on the structure relaxed from parallel spins. With the two compared states relaxed and with the full k-points, the best other state of short period lies 19.2 meV per Rh higher. An order that turns over less often, as with two layers up and two down, lies closer to parallel spins, at +12.7 meV per Rh with the full k-points, but isn't counted as the best other state. At least one more order whose period is longer than the shortest in its direction lies closer too, and isn't counted either. The list leaves out further states, from +27 up.", "It is a half-metal, with its gap in the majority spin.", "The ground state leaves out spin–orbit coupling, which is strong on Rh, and can change or remove the moments, and with them the order and any gap."]}}